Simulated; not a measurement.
{"formula": "CsAuGa2", "space_group": "Cmcm", "property": "electric field gradients and quadrupole couplings", "method": {"name": "r²SCAN", "program": "dft", "known_error": "These runs use's own PAW data, which differ from the ground state's."}, "notes": ["The gradients are for atoms at rest. Vzz is the tensor's principal value of largest size. A coupling is the size of eQVzz/h, for the isotope's tabulated quadrupole moment Q (Stone, IAEA, INDC(NDS)-0833, 2021).", "Spin–orbit coupling is left out, which can move the gradients at and beside Au. In our tests it moved some heavy elements' by next to nothing, and Bi's in Bi₂Se₃ by over half."], "caution": "Some of these results are doubtful; see the notes after them.", "structure": {"cell": {"a": 4.34, "b": 14.012, "c": 7.647}, "sites": [["Cs", "4c", 0, 0.0352, 0.25], ["Au", "4c", 0, 0.7701, 0.25], ["Ga", "8f", 0, 0.3057, 0.0641]], "relaxed_in": "r²SCAN", "starting_structure": "a calculated one from the Alexandria database"}, "values": {"sites": {"Cs": {"Vzz_1e21_V_per_m2": -12.4, "asymmetry": 0.41, "isotope": "133Cs", "quadrupole_coupling_size_MHz": 1.02, "highest_NQR_line_MHz": 0.216}, "Au": {"Vzz_1e21_V_per_m2": 23.8, "asymmetry": 0.07, "Vzz_axis": "along b", "isotope": "197Au", "quadrupole_coupling_size_MHz": 315, "highest_NQR_line_MHz": 158}, "Ga": {"Vzz_1e21_V_per_m2": 8.25, "asymmetry": 0.2, "isotope": "69Ga", "quadrupole_coupling_size_MHz": 34.1, "highest_NQR_line_MHz": 17.2}}}, "ground_state": {"method": "r²SCAN", "program": "dft", "energy_above_hull_meV_per_atom": 35, "magnetic_order": "none"}, "notes_on_the_results": {"notes": ["By Löwdin's projections in the DFT code, Au's d orbitals hold 9.56 electrons, and dxy + dx²−y² − (dxz + dyz)/2 − dz² is −0.11, with z along the axis of Vzz. These counts move charge from anions to cations, so they compare only between sites with like neighbours, and to about 0.03 electron. A positive imbalance makes Vzz more positive, but uneven p orbitals, which aren't counted, often outweigh it.", "The gradient at Au is less sure than the known error says. Those of linear gold(I) were 11 to 38% too small, and those of square-planar gold(III) up to 1.9 mm/s off, most of all where the measured one is near zero.", "At Cs and Ga, a coarser mesh of k-points may change the gradient by up to a quarter, or by 0.04 × 10²¹ V/m² where it is small."]}, "run_times": {"this_property": ["r²SCAN single point with electric field gradients (8 atoms, 1,764 k-points): 97 s on 4 vCPUs (Intel Xeon).", "r²SCAN single point with electric field gradients on a coarser k-mesh as a check (8 atoms, 900 k-points): 71 s on 4 vCPUs (Intel Xeon).", "r²SCAN single point (8 atoms, 384 k-points): 51 s on 4 vCPUs (Intel Xeon).", "Together these used 15 vCPU-minutes."]}}